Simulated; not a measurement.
{"material": "amorphous Ta₀.₉Ga₀.₁O₂.₄ on GaN", "family": "amorphous insulators on GaN and silicon carbide", "design": {"channel": "GaN", "host": "Ta", "guest": "Ga", "share": 0.1, "nitrogen": 0}, "what": "band alignment of amorphous Ta₀.₉Ga₀.₁O₂.₄ on GaN(0001)", "method": "The line-up is the mean of 10 stacks in r²SCAN, and the insulator's edges are the median of 6 vibrating cells in dielectric-dependent PBE0. All were quenched with the learned potential PET-MAD. The channel's edges are HSE06's, with spin–orbit coupling. The code is our DFT code, but for the channel's lattice and spin–orbit shift and the permittivity, which are VASP's. The interfaces are abrupt, with no interlayer. A stack has a gap if r²SCAN gives it over 0.3 eV at its one k-point. The others are averaged in, and the barriers are unsound if they are the majority. The optical permittivity is from r²SCAN in VASP.", "check_against_measurements": {"summary": "Barriers for holes were compared with 18 photoemission values from three groups, mostly of simple oxides on GaN. A change of insulator within one group's values was 0.63 eV off, against 1.03 eV for predicting no change, but among the metal oxides alone it was hardly better than predicting no change. Barriers for electrons failed the same check (1.6 eV off, no better than no change), and oxynitrides, the interface's own dipole and the other properties are unchecked.", "properties": {"barrier for holes": {"bar": "missed, with an error in a change of 0.63 eV, where 0.5 was allowed and predicting no change gives 1.03", "least_change_taken_as_resolved": "0.65 eV"}}, "failed": {"barrier for electrons": "an error in a change of 1.63 eV, against a bar of 0.50 and 1.60 for predicting no change"}}, "known_limit": "Against 12 measured cases on GaN and SiC, ten of this method's conduction edges were within about 0.8 eV, as often high as low. MgO's was about 3 eV too low, and that of an oxide of Al and Ti 1.5 eV too high. So a change in the barrier for electrons between insulators was no better than predicting none.", "caveats": ["By our own rule, a cell is partly crystallised if its cations' strongest Bragg peak is over half a perfect crystal's. Glassy ones have 0.15 to 0.4 of it, and some lie between.", "The hybrid's gaps of these glasses can miss those of real films by about 2 eV either way. Silica's is 9.9 eV against a measured 8.9 (Afanas'ev and Stesmans, 2000), and MgO's barriers on GaN are 2.3 eV for holes and 0.1 for electrons, against a measured 1.2 and 2.8 (Supardan and colleagues, 2019)."], "against_photoemission": "This very pair wasn't compared. In the check's Ta₂O₅ on GaN, the insulator's conduction edge over the channel's valence edge is 0.78 eV above one group's measured value, and the barrier for holes is 0.44 eV above one group's measured value. This design may miss by another amount.", "percent_of_stacks_with_a_gap": 100.0, "channel_gap_ev": 3.154, "values": {"electron_barrier_ev": 1.333, "hole_barrier_ev": 1.17, "insulator_gap_ev": 5.657, "density_g_cm3": 6.617, "optical_permittivity": 3.832}, "standard_errors_of_sampling": {"electron_barrier_ev": 0.087, "hole_barrier_ev": 0.116, "insulator_gap_ev": 0.11, "density_g_cm3": 0.159, "optical_permittivity": 0.094}, "partly_crystallised_but_counted_with_the_rest": {"stacks": "0 of 10", "cells_of_the_glass": "0 of 6"}, "definitions": "The barrier for holes is the channel's valence edge less the insulator's, and that for electrons is the insulator's conduction edge less the channel's. By our own rule, the glass's valence edge passes over one filled level for every 20 anions, which in oxides usually puts it 0.2 to 0.7 eV under the highest, and with nitrogen can put it further. Its conduction edge passes over up to as many empty levels that are spread over fewer than ten atoms.", "run_times": ["r²SCAN and HSE06 on the channel's crystal in our DFT code (4 atoms): 11 s on 16 vCPUs (Intel Xeon).", "melt, quench and vibrations of the glass with PET-MAD, 6 runs (102 atoms): 1,835 to 2,426 s each on 4 vCPUs (AMD EPYC).", "r²SCAN relaxation of the glass in our DFT code, 6 runs (102 atoms): 229 to 603 s each on 16 vCPUs (AMD EPYC).", "levels of the glass in our DFT code, once with HSE06 and twice with dielectric-dependent PBE0, 6 runs (102 atoms): 253 to 460 s each on 16 vCPUs (AMD EPYC, Intel Xeon).", "melt and quench of the insulator on the channel with PET-MAD, 10 runs (279 atoms): 1,104 to 1,583 s each on 16 vCPUs (AMD EPYC).", "r²SCAN relaxation of the stack in our DFT code, 10 runs (369 atoms): 309 to 1,101 s each on 16 vCPUs (AMD EPYC, Intel Xeon)."]}